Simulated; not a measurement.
{"material": "amorphous B₀.₅Si₀.₅O₁.₀₇N₀.₄₆ on Ge", "family": "amorphous insulators on silicon, germanium and other cubic channels", "design": {"channel": "Ge", "host": "B", "guest": "Si", "share": 0.5, "nitrogen": 0.3}, "what": "one cell of amorphous B₀.₅Si₀.₅O₁.₀₇N₀.₄₆", "formula": "B25N23O53Si25", "method": "Quenched from the melt with the learned potential PET-MAD, which also gave the vibrations, and relaxed with its cell in r²SCAN (our DFT code). The gap with vibrations is from one snapshot, so its difference from the gap at rest is noisy. A gap is at Γ. It passes over one filled level for every 20 anions, and up to as many empty ones that are spread over fewer than ten atoms. The optical permittivity is from r²SCAN in VASP.", "check_against_measurements": {"summary": "This method failed its check, against internal photoemission from one group on 12 channels and photoemission from seven groups on silicon. Between channels, a change in the insulator's conduction edge over the channel's valence edge was 0.68 eV off (root mean square), where 0.5 was allowed and predicting no change gives 0.70. A change of insulator was 0.69 eV off for electrons, against 0.64, and 0.87 for holes, against 0.92. Without silica, both were about twice as far off as predicting no change. Against internal photoemission, the conduction edges of insulators other than silica lay 0.5 eV too low on silicon, on average, and 0.5 eV too high on germanium. Barriers for holes were 0.7 eV too high on average, and Al₂O₃'s and HfO₂'s on silicon 0.9 to 2.3 eV too high. Nine of the alloy channels weren't compared, SiGe among them. The channel's gap, which the barrier for electrons subtracts, is unchecked, as are the density, the permittivity and the bonds.", "properties": {}}, "caveats": ["By our own rule, a cell is partly crystallised if its cations' strongest Bragg peak is over half a perfect crystal's. Glassy ones have 0.15 to 0.4 of it, and some lie between.", "The hybrid's gaps of these glasses can miss those of real films by about 2 eV either way. Silica's is 9.9 eV against a measured 8.9 (Afanas'ev and Stesmans, 2000)."], "quench_ps": 13.8, "partly_crystallised": false, "density_g_cm3": 2.188, "optical_permittivity_zz": 2.494, "gap_ev": {"r2scan": 4.724, "hse06": 5.692, "dielectric_dependent_pbe0": 7.85, "dielectric_dependent_pbe0_with_vibrations": 7.792}, "cations": {"B": {"anions_around": 2.88, "median_bond_angstrom": 1.379}, "Si": {"anions_around": 3.96, "median_bond_angstrom": 1.646}}, "largest_force_left_ev_angstrom": 0.061, "structure_from_learned_potential": {"lattice_angstrom": [[11.732, 0.0, 0.0], [0.0, 11.732, 0.0], [0.0, 0.0, 11.732]], "sites_fractional": [["O", 0.0405, 0.176, 0.1641], ["Si", 0.3099, 0.4241, 0.0097], ["O", 0.0512, 0.5767, 0.0509], ["B", 0.6541, 0.5011, 0.6677], ["O", 0.0776, 0.3973, 0.1543], ["O", 0.7803, 0.077, 0.0557], ["O", 0.4952, 0.8951, 0.8801], ["O", 0.1293, 0.8972, 0.773], ["B", 0.192, 0.8544, 0.0752], ["B", 0.7503, 0.5984, 0.1915], ["O", 0.216, 0.3829, 0.4142], ["O", 0.4703, 0.3715, 0.2542], ["N", 0.912, 0.7526, 0.722], ["N", 0.842, 0.8851, 0.3334], ["Si", 0.8902, 0.7575, 0.297], ["O", 0.2703, 0.7685, 0.1033], ["Si", 0.8353, 0.4197, 0.0581], ["N", 0.3552, 0.0474, 0.9984], ["B", 0.3601, 0.9914, 0.5418], ["B", 0.1352, 0.1641, 0.5712], ["B", 0.2056, 0.4995, 0.4151], ["Si", 0.475, 0.3582, 0.1183], ["Si", 0.0806, 0.68, 0.4542], ["Si", 0.04, 0.6851, 0.7059], ["B", 0.7183, 0.5014, 0.871], ["B", 0.2377, 0.3788, 0.7775], ["O", 0.7789, 0.6722, 0.2755], ["B", 0.2882, 0.6985, 0.3919], ["Si", 0.4057, 0.7634, 0.1231], ["B", 0.4604, 0.3299, 0.3646], ["O", 0.0012, 0.1591, 0.8161], ["N", 0.1966, 0.9578, 0.1487], ["O", 0.7508, 0.8521, 0.5559], ["N", 0.1252, 0.8438, 0.9733], ["B", 0.8771, 0.0204, 0.0231], ["O", 0.6456, 0.4779, 0.785], ["O", 0.8596, 0.3387, 0.172], ["O", 0.0949, 0.7197, 0.5839], ["O", 0.7863, 0.5958, 0.8674], ["B", 0.1707, 0.8062, 0.8521], ["Si", 0.8305, 0.7252, 0.8438], ["O", 0.4408, 0.5921, 0.5732], ["N", 0.0705, 0.2278, 0.4831], ["O", 0.6729, 0.9237, 0.1319], ["B", 0.645, 0.3251, 0.9764], ["B", 0.5475, 0.609, 0.255], ["Si", 0.526, 0.6807, 0.6366], ["Si", 0.9399, 0.6558, 0.0752], ["O", 0.1014, 0.543, 0.4388], ["Si", 0.0897, 0.0559, 0.1061], ["N", 0.66, 0.4074, 0.5921], ["O", 0.5232, 0.8011, 0.5671], ["N", 0.444, 0.8963, 0.1689], ["O", 0.1077, 0.0757, 0.6368], ["N", 0.2408, 0.2294, 0.5608], ["O", 0.5668, 0.0597, 0.2734], ["O", 0.8576, 0.2189, 0.4229], ["O", 0.5917, 0.3018, 0.0791], ["O", 0.4566, 0.6664, 0.2072], ["Si", 0.1976, 0.0013, 0.7183], ["O", 0.8602, 0.9905, 0.6876], ["Si", 0.4828, 0.8489, 0.4441], ["B", 0.6424, 0.3059, 0.6316], ["Si", 0.3372, 0.0032, 0.1406], ["O", 0.2543, 0.4176, 0.8869], ["N", 0.9701, 0.9752, 0.091], ["O", 0.2502, 0.0827, 0.8197], ["O", 0.2311, 0.5034, 0.0877], ["B", 0.6796, 0.0188, 0.0609], ["O", 0.3532, 0.0964, 0.2432], ["O", 0.2946, 0.8012, 0.8546], ["O", 0.6343, 0.5728, 0.184], ["N", 0.6033, 0.8557, 0.3595], ["O", 0.0102, 0.5494, 0.6984], ["O", 0.1235, 0.6998, 0.8127], ["Si", 0.8166, 0.8573, 0.6813], ["O", 0.9572, 0.7029, 0.4053], ["N", 0.4491, 0.4808, 0.0304], ["N", 0.4313, 0.9902, 0.4474], ["Si", 0.4258, 0.7785, 0.8628], ["B", 0.3325, 0.2488, 0.6389], ["O", 0.3821, 0.7684, 0.3972], ["O", 0.5874, 0.0549, 0.0017], ["B", 0.4647, 0.5918, 0.0125], ["O", 0.4854, 0.0993, 0.8047], ["O", 0.6478, 0.6156, 0.6357], ["N", 0.9053, 0.7522, 0.9687], ["N", 0.894, 0.9771, 0.908], ["Si", 0.9243, 0.2719, 0.852], ["B", 0.1773, 0.2949, 0.4774], ["B", 0.6874, 0.2171, 0.8026], ["O", 0.1826, 0.7453, 0.385], ["Si", 0.577, 0.9283, 0.2301], ["B", 0.1148, 0.4929, 0.0987], ["B", 0.509, 0.163, 0.7119], ["B", 0.0291, 0.442, 0.7316], ["N", 0.8355, 0.5591, 0.1095], ["N", 0.8033, 0.1906, 0.8178], ["N", 0.3026, 0.9657, 0.6292], ["Si", 0.4791, 0.0257, 0.9206], ["B", 0.9577, 0.2242, 0.4492], ["O", 0.1367, 0.393, 0.7249], ["N", 0.7213, 0.4206, 0.9669], ["Si", 0.4363, 0.5391, 0.4466], ["N", 0.9415, 0.3319, 0.9849], ["N", 0.4564, 0.7035, 0.9921], ["O", 0.9691, 0.7375, 0.1841], ["O", 0.1543, 0.1117, 0.9941], ["O", 0.328, 0.3258, 0.7271], ["B", 0.2507, 0.0805, 0.9365], ["Si", 0.9845, 0.8784, 0.9762], ["O", 0.3541, 0.3053, 0.0698], ["O", 0.6194, 0.2581, 0.8879], ["O", 0.4648, 0.2183, 0.3927], ["Si", 0.9862, 0.2961, 0.1229], ["O", 0.7341, 0.8177, 0.7915], ["O", 0.4462, 0.4023, 0.4527], ["Si", 0.89, 0.0707, 0.7978], ["Si", 0.4514, 0.0936, 0.3413], ["Si", 0.7378, 0.8649, 0.4194], ["O", 0.5423, 0.5832, 0.3674], ["N", 0.3031, 0.5752, 0.3972], ["O", 0.4289, 0.1854, 0.6306], ["O", 0.4804, 0.7009, 0.7643], ["O", 0.9379, 0.3767, 0.7623], ["N", 0.6235, 0.2069, 0.6932]]}, "structure_after_r2scan": {"lattice_angstrom": [[11.924, 0.261, -0.184], [0.261, 11.603, 0.328], [-0.184, 0.328, 11.772]], "sites_fractional": [["O", 0.0498, 0.1634, 0.1621], ["Si", 0.3155, 0.4189, 0.0091], ["O", 0.0521, 0.576, 0.0643], ["B", 0.6665, 0.5017, 0.6654], ["O", 0.0916, 0.382, 0.1473], ["O", 0.7741, 0.0648, 0.0504], ["O", 0.4834, 0.8995, 0.8657], ["O", 0.128, 0.9011, 0.7687], ["B", 0.1961, 0.8444, 0.0693], ["B", 0.7559, 0.5886, 0.1988], ["O", 0.218, 0.3902, 0.3976], ["O", 0.4803, 0.3783, 0.2548], ["N", 0.9063, 0.7616, 0.7276], ["N", 0.8388, 0.8666, 0.3494], ["Si", 0.8889, 0.7428, 0.3049], ["O", 0.2791, 0.7579, 0.0981], ["Si", 0.8393, 0.4176, 0.0632], ["N", 0.3501, 0.0453, 0.9924], ["B", 0.3533, 0.9927, 0.5386], ["B", 0.1315, 0.1771, 0.5636], ["B", 0.2219, 0.5036, 0.424], ["Si", 0.4848, 0.3562, 0.1215], ["Si", 0.0903, 0.682, 0.467], ["Si", 0.0342, 0.6948, 0.7076], ["B", 0.7257, 0.5019, 0.874], ["B", 0.235, 0.3765, 0.7783], ["O", 0.7833, 0.6579, 0.2832], ["B", 0.2931, 0.7008, 0.3933], ["Si", 0.4126, 0.7564, 0.1206], ["B", 0.4558, 0.33, 0.3608], ["O", 0.9936, 0.1627, 0.8108], ["N", 0.1992, 0.9451, 0.1407], ["O", 0.7387, 0.8672, 0.5627], ["N", 0.1254, 0.8378, 0.9694], ["B", 0.8741, 0.0161, 0.0193], ["O", 0.6716, 0.4666, 0.781], ["O", 0.877, 0.332, 0.1764], ["O", 0.0806, 0.7407, 0.5861], ["O", 0.782, 0.6021, 0.8733], ["B", 0.1693, 0.8046, 0.8497], ["Si", 0.8288, 0.7304, 0.848], ["O", 0.4506, 0.5835, 0.5749], ["N", 0.0698, 0.2435, 0.468], ["O", 0.6716, 0.9204, 0.1441], ["B", 0.6497, 0.3267, 0.9845], ["B", 0.5576, 0.5967, 0.2602], ["Si", 0.5239, 0.6762, 0.6403], ["Si", 0.9383, 0.6535, 0.0835], ["O", 0.1345, 0.5467, 0.4824], ["Si", 0.0914, 0.0468, 0.0985], ["N", 0.6666, 0.4143, 0.5871], ["O", 0.5142, 0.8001, 0.5699], ["N", 0.4444, 0.8896, 0.1648], ["O", 0.1028, 0.0865, 0.6288], ["N", 0.2343, 0.2398, 0.5577], ["O", 0.5493, 0.0586, 0.2678], ["O", 0.856, 0.2327, 0.4265], ["O", 0.6026, 0.2998, 0.0888], ["O", 0.4654, 0.654, 0.206], ["Si", 0.1936, 0.0055, 0.712], ["O", 0.8499, 0.005, 0.6858], ["Si", 0.4783, 0.8486, 0.4431], ["B", 0.6414, 0.3139, 0.6299], ["Si", 0.3331, 0.9957, 0.1338], ["O", 0.2599, 0.4077, 0.887], ["N", 0.973, 0.9715, 0.0861], ["O", 0.243, 0.0843, 0.8123], ["O", 0.2343, 0.497, 0.0815], ["B", 0.6758, 0.0099, 0.061], ["O", 0.3381, 0.0882, 0.233], ["O", 0.2921, 0.7946, 0.8531], ["O", 0.6438, 0.56, 0.1932], ["N", 0.5991, 0.8536, 0.3645], ["O", 0.0107, 0.5587, 0.6975], ["O", 0.1224, 0.7001, 0.8122], ["Si", 0.8092, 0.8714, 0.6855], ["O", 0.9724, 0.6776, 0.4014], ["N", 0.45, 0.4785, 0.0261], ["N", 0.422, 0.99, 0.4449], ["Si", 0.4232, 0.7787, 0.858], ["B", 0.3273, 0.2561, 0.634], ["O", 0.3844, 0.7696, 0.3908], ["O", 0.5815, 0.043, 0.9982], ["B", 0.4681, 0.5904, 0.0087], ["O", 0.4769, 0.1167, 0.8087], ["O", 0.6505, 0.6204, 0.6418], ["N", 0.9066, 0.7519, 0.9703], ["N", 0.8912, 0.9795, 0.9045], ["Si", 0.9204, 0.2775, 0.8507], ["B", 0.175, 0.3051, 0.4652], ["B", 0.6825, 0.2293, 0.8085], ["O", 0.1872, 0.7488, 0.3967], ["Si", 0.5703, 0.9259, 0.231], ["B", 0.1217, 0.4852, 0.0987], ["B", 0.504, 0.1769, 0.7131], ["B", 0.0256, 0.4476, 0.7338], ["N", 0.8378, 0.5559, 0.1148], ["N", 0.7993, 0.2034, 0.8174], ["N", 0.2984, 0.9706, 0.6271], ["Si", 0.4719, 0.0263, 0.9164], ["B", 0.9566, 0.2411, 0.4413], ["O", 0.1293, 0.3899, 0.735], ["N", 0.722, 0.4228, 0.9757], ["Si", 0.4468, 0.5349, 0.4483], ["N", 0.9404, 0.3302, 0.9847], ["N", 0.4644, 0.7051, 0.9907], ["O", 0.9591, 0.7359, 0.1881], ["O", 0.1493, 0.108, 0.9853], ["O", 0.3223, 0.331, 0.7209], ["B", 0.2445, 0.0793, 0.9286], ["Si", 0.9863, 0.8759, 0.9735], ["O", 0.3684, 0.2999, 0.0764], ["O", 0.6208, 0.2639, 0.8972], ["O", 0.4369, 0.2169, 0.3789], ["Si", 0.9969, 0.289, 0.1201], ["O", 0.7316, 0.8295, 0.7955], ["O", 0.4513, 0.395, 0.4525], ["Si", 0.8833, 0.08, 0.7948], ["Si", 0.4345, 0.0916, 0.3325], ["Si", 0.732, 0.8603, 0.4266], ["O", 0.5531, 0.5764, 0.3744], ["N", 0.3142, 0.5769, 0.3947], ["O", 0.427, 0.1968, 0.625], ["O", 0.4766, 0.696, 0.7651], ["O", 0.9331, 0.3882, 0.7622], ["N", 0.6157, 0.2199, 0.7008]]}, "run_times": ["r²SCAN and HSE06 on the channel's crystal in our DFT code (8 atoms): 44 s on 16 vCPUs (Intel Xeon).", "melt, quench and vibrations of the glass with PET-MAD, 6 runs (126 atoms): 2,983 to 3,091 s each on 4 vCPUs (AMD EPYC).", "r²SCAN relaxation of the glass in our DFT code, 6 runs (126 atoms): 103 to 476 s each on 16 vCPUs (AMD EPYC).", "levels of the glass in our DFT code, once with HSE06 and twice with dielectric-dependent PBE0, 6 runs (126 atoms): 282 to 423 s each on 16 vCPUs (AMD EPYC, Intel Xeon).", "melt and quench of the insulator on the channel with PET-MAD, 10 runs (263 atoms): 707 to 1,778 s each on 16 vCPUs (AMD EPYC, Intel Xeon).", "r²SCAN relaxation of the stack in our DFT code, 10 runs (263 atoms): 306 to 1,184 s each on 16 vCPUs (AMD EPYC, Intel Xeon)."]}